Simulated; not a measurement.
{"formula": "Ti5IrGa2", "space_group": "I4/mmm", "property": "relaxed structure and formation energy", "method": {"name": "r²SCAN", "program": "dft", "known_error": "On alloys and other crystals with few anions or none in our tests, it missed measured formation enthalpies by 0.05 eV per atom and volumes by 1.5% on average. Its competing phases and elements may have used any of our builds. Put on one zero, their energies agreed within 0.13 meV per atom in nine of ten, but about one magnetic run in fifty ended in another state."}, "notes": ["A learned potential took the relaxation's first steps, and DFT finished it. No distortion of lower symmetry was looked for, except any that an order of spins or orbitals brings, so the crystal may be unstable against one.", "The values with spin–orbit coupling rest on a further run, with no atom moved and the spins started along c. All the others leave it out.", "The hull is built from a list of measured and predicted phases of these elements, in the same method. Most of those were relaxed by a learned potential and then loosely by DFT, which in a few left the potential's cell as it was.", "In our tests the cohesive energies of 22 transition metals missed by 0.4 eV per atom on average, and a compound carries its elements' errors in proportion.", "The states at the Fermi level are averaged over about 0.1 eV.", "A label such as Ti1 counts that element's sites, in the structure's order.", "The formation energy is relative to ω-Ti (lower in r²SCAN than its usual form), fcc Ir and α-Ga.", "Our list of phases has no other structure of this formula, so none was compared."], "caution": "Some of these results are doubtful; see the notes after them.", "values": {"formation_energy_eV_per_atom": -0.539, "energy_above_hull_meV_per_atom": 74, "cohesive_energy_eV_per_atom": 5.07, "band_gap_eV": 0.0, "states_at_fermi_level_per_eV_per_atom": 0.52, "unenhanced_sommerfeld_coefficient_mJ_per_K2_per_mol_of_atoms": 1.23, "density_g_per_cm3": 7.66, "volume_Å3_per_atom": 15.47, "magnetic_order": "antiferromagnetic", "kind_of_order_is_decided_in_this_method": false, "net_moment_μB_per_formula_unit": 0.0, "formation_energy_with_spin_orbit_eV_per_atom": -0.541, "band_gap_with_spin_orbit_eV": 0.0, "states_at_fermi_level_with_spin_orbit_per_eV_per_atom": 0.52, "dimensions_of_bonding": 3, "is_polar": false, "nearest_neighbours_Å": {"Ti–Ir": 2.7, "Ti–Ti": 2.7, "Ti–Ga": 2.72}, "neighbours": {"Ti1": "8 Ti at 2.70 Å, 2 Ga at 2.95 Å and 4 Ir at 3.21 Å", "Ti2": "8 Ti at 2.70 to 3.21 Å, 2 Ir at 2.70 Å and 4 Ga (2 at 2.72 and 2 at 2.77 Å)", "Ir": "12 Ti (8 at 2.70 and 4 at 3.21 Å) and 2 Ga at 3.06 Å", "Ga": "9 Ti (4 at 2.72, 4 at 2.77 and 1 at 2.95 Å), 1 Ir at 3.06 Å and 4 Ga at 3.21 Å"}, "lowest_mixture_of_other_formulas": [{"formula": "Ti5Ga3", "space_group": "I4/mcm", "share_of_atoms": 0.625, "formation_energy_eV_per_atom": -0.507, "structure_is_from": "the Materials Project"}, {"formula": "Ti2Ir", "space_group": "I4/mmm", "share_of_atoms": 0.328, "formation_energy_eV_per_atom": -0.781, "structure_is_by_analogy": true}, {"formula": "TiIrGa", "space_group": "P-62m", "share_of_atoms": 0.047, "formation_energy_eV_per_atom": -0.865, "structure_is_from": "Alexandria"}], "energy_above_that_mixture_meV_per_atom": 74}, "structure": {"cell": {"a": 4.539, "c": 12.017}, "sites": [["Ti", "2a", 0, 0, 0], ["Ti", "8g", 0, 0.5, 0.1216], ["Ir", "2b", 0, 0, 0.5], ["Ga", "4e", 0, 0, 0.2456]], "relaxed_in": "r²SCAN", "before_relaxation": {"source": "a calculated one from the Alexandria database", "space_group": "I4/mmm", "cell": {"a": 4.565, "c": 12.052}, "sites": [["Ti", "2a", 0, 0, 0], ["Ti", "8g", 0, 0.5, 0.1214], ["Ir", "2b", 0, 0, 0.5], ["Ga", "4e", 0, 0, 0.246]]}}, "notes_on_the_results": {"notes": ["The magnetic order is undecided, since the lowest states are too close to rank with confidence. Only some starts reach its moments, and DFT often gives such a metal moments that the real one lacks, so this one's may not be real."]}, "run_times": {"relaxation_and_ground_state": ["The learned potential PET-MAD, first guess at the structure, which DFT may not use (8 atoms): 13 s on 4 vCPUs (AMD EPYC).", "r²SCAN single point, 10 runs: from 6 s (8 atoms, 75 k-points, spin-polarised) to 24 s (16 atoms, 128 k-points, spin-polarised, light settings) on 4 vCPUs (AMD EPYC), summing to 1.8 min.", "r²SCAN single point, 3 runs (16 atoms, spin-polarised): from 11 s (128 k-points, light settings) to 50 s (400 k-points) on 16 vCPUs (AMD EPYC), summing to 75 s.", "r²SCAN relaxation, 2 runs (8 atoms, 288 k-points, spin-polarised): 14 s (6 steps) and 17 s (7 steps) on 16 vCPUs (AMD EPYC).", "r²SCAN relaxation (8 atoms, 288 k-points, 2 steps): 10 s on 4 vCPUs (AMD EPYC).", "r²SCAN single point with band energies (16 atoms, 400 k-points, bands at 285 k-points, spin-polarised): 77 s on 16 vCPUs (AMD EPYC).", "r²SCAN single point with density of states (16 atoms, 100 k-points, 800-point k-mesh for the density of states, spin-polarised): 39 s on 16 vCPUs (AMD EPYC).", "r²SCAN+SOC single point with density of states (16 atoms, 100 k-points, 800-point k-mesh for the density of states): 2.5 min on 16 vCPUs (AMD EPYC).", "Together these used 1.8 vCPU-hours."]}}